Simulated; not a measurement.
{"formula": "Hf3ZrCo4", "space_group": "R-3m", "property": "magnetic moments under pressure", "method": {"name": "r²SCAN, from cells of slightly less and more volume with the shape and atoms relaxed, at 0 K", "program": "dft", "known_error": "In our tests of r²SCAN on three strongly magnetic metals, the net moment's fall with pressure was within 12% of the measured one in two of them, but three times too small in YFe₂, and in 29 crystals whose d ln m/d ln V was 1 or more, another meta-GGA found no magnetic order in half, and typically differed by a factor of two in the rest."}, "notes": ["The values leave out spin–orbit coupling.", "The remaining notes are on the crystal's structure and ground state.", "r²SCAN puts the magnetic metals Cr, Fe and Co too low in energy beside many of their compounds, so one that has been made can seem unstable, most of all where that element is among its competing phases.", "r²SCAN can give a metal moments that are too large, or that the real one lacks, and can choose the wrong order."], "values": {"log_moment_slope_with_log_volume": 1.61, "hydrostatic_bulk_modulus_GPa": 146}, "structure": {"cell": {"a": 4.493, "c": 22.047}, "sites": [["Hf", "3a", 0, 0, 0], ["Hf", "6c", 0, 0, 0.2506], ["Zr", "3b", 0, 0, 0.5], ["Co", "6c", 0, 0, 0.1243], ["Co", "6c", 0, 0, 0.3744]], "relaxed_in": "r²SCAN", "starting_structure": "a calculated one from the Alexandria database"}, "ground_state": {"method": "r²SCAN", "program": "dft", "energy_above_hull_meV_per_atom": 2, "magnetic_order": "ferromagnetic"}, "notes_on_the_results": {"notes": ["With 2% less and more volume (steps of 0.02 in ln V), and the shape and atoms relaxed, in the same magnetic order, the pressure changes by +3.04 and −2.79 GPa, which is a bulk modulus of 146 GPa. Each 1% of volume changes a by 0.33% and c by 0.34%.", "The integral of the spin density's size, which is 0.97 μB per atom, changes by −3.18% when squeezed and by +3.27% when stretched, so d ln m/d ln V is 1.61. The net moment changes by −0.001 and −0.001 μB per formula unit."]}, "run_times": {"this_property": ["r²SCAN relaxation in a fixed cell, 5 runs (8 atoms, 864 k-points, spin-polarised): from 14 s to 29 s (both of those: 1 step) on 16 vCPUs, summing to 1.9 min."]}}